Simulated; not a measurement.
{"formula": "NaAgIrF6", "space_group": "P-31c", "property": "relaxed structure and formation energy", "method": {"name": "r²SCAN", "program": "Our DFT code, and our DFT code for spin–orbit coupling, in r²SCAN's locally collinear form", "known_error": "On oxides and halides in our tests, it missed measured formation enthalpies by 0.07 eV per atom and volumes by 1% on average. Its competing phases and elements may have used any of our builds. Put on one zero, their energies agreed within 0.13 meV per atom in nine of ten, but about one magnetic run in fifty ended in another state."}, "notes": ["A learned potential took the relaxation's first steps, and DFT finished it. No distortion of lower symmetry was looked for, except any that an order of spins or orbitals brings, so the crystal may be unstable against one.", "The values with spin–orbit coupling rest on a further run, with no atom moved and the spins started along c. All the others leave it out. In our tests on six compounds, our DFT code and VASP differed by 0.01 eV per atom on average in the coupling's effect on the formation energy.", "The hull is built from a list of measured and predicted phases of these elements, in the same method. Most of those were relaxed by a learned potential and then loosely by DFT, which in a few left the potential's cell as it was.", "In our tests the cohesive energies of 22 transition metals missed by 0.4 eV per atom on average, and a compound carries its elements' errors in proportion.", "The formation energy is relative to bcc Na, fcc Ag, fcc Ir and F₂ molecules.", "Our list of phases has no other structure of this formula, so none was compared.", "Its two gaps alone don't show whether spin–orbit coupling has inverted the bands.", "The magnetic orders were compared without spin–orbit coupling, which is strong on Ir, and can change which is lowest.", "r²SCAN can choose the wrong magnetic order, or give one to a crystal that really has none."], "caution": "Some of these results are doubtful; see the notes after them.", "values": {"formation_energy_eV_per_atom": -1.909, "energy_above_hull_meV_per_atom": 11, "cohesive_energy_eV_per_atom": 3.72, "band_gap_eV": 0.21, "gap_is_direct": false, "least_direct_gap_eV": 0.24, "density_g_per_cm3": 5.5, "volume_Å3_per_atom": 14.65, "magnetic_order": "ferromagnetic", "kind_of_order_is_decided_in_this_method": false, "net_moment_μB_per_formula_unit": 1.0, "formation_energy_with_spin_orbit_eV_per_atom": -1.942, "band_gap_with_spin_orbit_eV": 0.49, "dimensions_of_bonding": 3, "is_polar": false, "nearest_neighbours_Å": {"Ir–F": 1.95, "Na–F": 2.29, "Ag–F": 2.43}, "neighbours": {"Na": "6 F at 2.29 Å [NaF₆ octahedron, angles 71 to 100°]", "Ag": "6 F at 2.43 Å [AgF₆ octahedron, angles 85 to 95°]", "Ir": "6 F at 1.95 Å [IrF₆ octahedron, angles 86 to 93°]", "F": "1 Ir at 1.95 Å, 1 Na at 2.29 Å and 1 Ag at 2.43 Å"}, "shortest_distances_of_other_pairs_Å": {"Na–Ir": 3.29}, "lowest_mixture_of_other_formulas": [{"formula": "Ag2IrF6", "space_group": "P4_2/mnm", "share_of_atoms": 0.5, "formation_energy_eV_per_atom": -1.488, "structure_is_from": "OQMD"}, {"formula": "Na2IrF6", "space_group": "P4_2/mnm", "share_of_atoms": 0.5, "formation_energy_eV_per_atom": -2.352, "structure_is_from": "OQMD"}], "energy_above_that_mixture_meV_per_atom": 11}, "structure": {"cell": {"a": 5.704, "c": 9.361}, "sites": [["Na", "2c", "1/3", "2/3", 0.25], ["Ag", "2b", 0, 0, 0], ["Ir", "2d", "2/3", "1/3", 0.25], ["F", "12i", 0.044, 0.3833, 0.6358]], "relaxed_in": "r²SCAN", "before_relaxation": {"source": "a calculated one from the Alexandria database", "space_group": "P-31c", "cell": {"a": 5.773, "c": 9.595}, "sites": [["Na", "2c", "1/3", "2/3", 0.25], ["Ag", "2b", 0, 0, 0], ["Ir", "2d", "2/3", "1/3", 0.25], ["F", "12i", 0.045, 0.3838, 0.6359]]}}, "notes_on_the_results": {"notes": ["Through its 6 F, Na shares edges with 3 Ir, and corners with 6 Ag. Through its 6 F, Ag shares corners with 6 Na and 6 Ir. Through its 6 F, Ir shares edges with 3 Na, and corners with 6 Ag.", "The magnetic order is undecided, since the lowest states are too close to rank with confidence.", "The gap depends on the order: in r²SCAN and on the same k-points, another state, with opposed spins and no net moment, has a gap that is 0.11 eV wider.", "A distortion to a lower symmetry strains the crystal by up to 0.8% and shifts atoms by up to 0.09 Å, which is averaged out in the structure that is given. Before that averaging, Ir has 6 F (2 at 1.93, 2 at 1.94 and 2 at 1.99 Å).", "The band gap is indirect, from Γ to M. Both edges of the gap belong to the minority spin. The least direct gap within one spin lies at Γ.", "Without a U, the gap in r²SCAN of a compound with moments on an open d shell can be several times too narrow.", "Spin–orbit coupling takes its largest spin moment from 0.49 to 0.03 μB.", "The two runs' gaps are 0.49 eV with the coupling and 0.23 eV without it. The gap with the coupling is given as it stands, so its difference from the ground state's own gap includes the change of PAW data. The spins' common axis was held where it started, and another may be lower in energy.", "With spin–orbit coupling, Ir's spin density can point many ways within each atom, and r²SCAN has no unique form for that. The run with it takes the locally collinear form, which follows the spin's direction at each point. The gap and Ir's spin can depend strongly on that choice, and on the code. The projected form, which is our DFT code's default and takes only the spin along one axis, tends to give narrower gaps, and the multicollinear form wider ones. None is known to be the most accurate. We haven't tested this form's energies or densities of states against another code."]}, "run_times": {"relaxation_and_ground_state": ["The learned potential PET-MAD, first guess at the structure, which DFT may not use (18 atoms): 14 s on 4 vCPUs (AMD EPYC).", "Our DFT code, r²SCAN single point, 9 runs (18 atoms): from 10 s (81 k-points, light settings) to 29 s (48 k-points, spin-polarised, light settings) on 4 vCPUs (Intel Xeon), summing to 2.6 min.", "Our DFT code, r²SCAN single point, 22 runs (spin-polarised): from 9 s (36 atoms, 50 k-points, light settings) to 36 s (18 atoms, 144 k-points) on 16 vCPUs, summing to 7.1 min.", "Our DFT code, r²SCAN relaxation, 6 runs (spin-polarised): from 22 s (18 atoms, 196 k-points, 6 steps) to 4.6 min (36 atoms, 45 k-points, 8 steps) on 16 vCPUs (Intel Xeon), summing to 12 min.", "Our DFT code, r²SCAN single point (18 atoms, 81 k-points, spin-polarised, light settings): 38 s on 16 vCPUs (Intel Xeon).", "Our DFT code, r²SCAN single point with band energies, 2 runs (18 atoms, 144 k-points, spin-polarised): 22 s (bands at 10 k-points) and 89 s (bands at 151 k-points) on 16 vCPUs (Intel Xeon).", "Our DFT code, r²SCAN single point with band energies (18 atoms, 48 k-points, bands at 17 k-points, spin-polarised): 33 s on 16 vCPUs (Intel Xeon).", "Our DFT code, r²SCAN+SOC single point with band energies (18 atoms, 48 k-points, bands at 17 k-points, with a search for the band edges over many further k-points): 47 s on 16 vCPUs (Intel Xeon).", "Together these used 6.3 vCPU-hours."]}}